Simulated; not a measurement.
{"material": "amorphous Sc₀.₈B₀.₂O₁.₅ on InGaAs₂", "family": "amorphous insulators on silicon, germanium and other cubic channels", "design": {"channel": "InGaAs2", "host": "Sc", "guest": "B", "share": 0.2, "nitrogen": 0}, "what": "one periodic stack of amorphous Sc₀.₈B₀.₂O₁.₅ and InGaAs₂(001), with two interfaces", "formula": "Ga24In24Sc48As40B12O102", "method": "A stack is periodic, with two abrupt interfaces on InGaAs₂(001), and has no native oxide, interlayer, hydrogen or fixed charge. Both of the channel's faces end in Ga and In. The insulator has just enough extra anions to take the electrons of the faces' cut bonds. The channel is an unstrained, ordered cell of eight atoms, and not a random alloy. The insulator was melted and quenched between the faces by the learned potential PET-MAD, with every mass set to 25 u, under restraints that keep the channel whole, its back bonds free of anions, the anions apart and the film unpolarised. Then r²SCAN relaxed it for up to about eight steps at one k-point, with the channel's inner planes held, and lined up the two sides by the potentials at their atoms. The insulator's edges are medians over 6 cells of the glass alone, which PET-MAD quenched and r²SCAN relaxed. They are from PBE0 with 1/ε∞ of exact exchange, in one snapshot of PET-MAD's zero-point and 300 K vibrations. The channel's edges are HSE06's at r²SCAN's lattice, with the valence edge raised as spin–orbit coupling raises r²SCAN's. The code is our DFT code, but for the channel's lattice and spin–orbit shift and the glass's ε∞, which are VASP's.", "check_against_measurements": {"summary": "This method failed its check, against internal photoemission from one group on 12 channels and photoemission from seven groups on silicon. Between channels, a change in the insulator's conduction edge over the channel's valence edge was 0.68 eV off (root mean square), where 0.5 was allowed and predicting no change gives 0.70. A change of insulator was 0.69 eV off for electrons, against 0.64, and 0.87 for holes, against 0.92. Without silica, both were about twice as far off as predicting no change. Against internal photoemission, the conduction edges of insulators other than silica lay 0.5 eV too low on silicon, on average, and 0.5 eV too high on germanium. Barriers for holes were 0.7 eV too high on average, and Al₂O₃'s and HfO₂'s on silicon 0.9 to 2.3 eV too high. Nine of the alloy channels weren't compared, SiGe among them. The channel's gap, which the barrier for electrons subtracts, is unchecked, as are the density, the permittivity and the bonds.", "properties": {}}, "caveats": ["The potential feels no long-range field, and it sets where the ions near the interface end up, and so the interface's dipole. Melting eight pairs again in r²SCAN moved their mean barriers by up to 0.7 eV, and the standard errors leave that out.", "A stack has a gap if r²SCAN gives it over 0.3 eV at its one k-point. The others are averaged in, and the mean is unsound if they are the majority.", "By our own rule, a cell is partly crystallised if its cations' strongest Bragg peak is over half a perfect crystal's. Glassy ones have 0.15 to 0.4 of it, and some lie between.", "The hybrid's gaps of these glasses can miss those of real films by about 2 eV either way. Silica's is 9.9 eV against a measured 8.9 (Afanas'ev and Stesmans, 2000)."], "this_stack": {"electron_barrier_ev": 3.006, "hole_barrier_ev": 2.902, "r2scan_gap_at_one_k_point_ev": 1.489}, "mean_of_all_stacks": {"electron_barrier_ev": 3.041, "hole_barrier_ev": 2.868, "percent_with_a_gap": 100.0}, "partly_crystallised": false, "strongest_bragg_peak_of_the_cations": 0.189, "mean_atom_of_the_channel_faces": {"bonds_to_insulator_anions": 2.188, "bonds_to_insulator_cations": 0.25, "bonds_along_the_face": 0.0, "share_with_under_four_bonds": 0.062}, "largest_force_left_ev_angstrom": 0.079, "quench_ps": 13.8, "structure_from_learned_potential": {"lattice_angstrom": [[11.782, 0.0, 0.0], [0.0, 11.782, 0.0], [0.0, 0.0, 32.751]], "sites_fractional": [["Ga", 0.0223, 0.011, 0.4375], ["In", 0.2373, 0.2234, 0.4465], ["Ga", 0.9806, 0.4722, 0.445], ["In", 0.2821, 0.7531, 0.4551], ["Ga", 0.477, 0.9785, 0.4414], ["In", 0.7683, 0.2635, 0.4507], ["Ga", 0.4714, 0.4749, 0.4622], ["In", 0.7747, 0.7829, 0.4654], ["As", 0.1143, 0.365, 0.4026], ["As", 0.3817, 0.1203, 0.3999], ["As", 0.1297, 0.8588, 0.4049], ["As", 0.3904, 0.6131, 0.408], ["As", 0.6045, 0.3691, 0.4119], ["As", 0.8849, 0.1294, 0.4018], ["As", 0.624, 0.8645, 0.407], ["As", 0.8781, 0.6311, 0.4115], ["Ga", 0.9987, 0.2492, 0.357], ["In", 0.2457, 0.9931, 0.3577], ["Ga", 0.9992, 0.7457, 0.3616], ["In", 0.2505, 0.501, 0.3607], ["Ga", 0.5027, 0.2505, 0.36], ["In", 0.7469, 0.9971, 0.3601], ["Ga", 0.5032, 0.7434, 0.3616], ["In", 0.7426, 0.5004, 0.3642], ["As", 0.1151, 0.125, 0.3148], ["As", 0.385, 0.375, 0.3148], ["As", 0.1151, 0.625, 0.3148], ["As", 0.385, 0.875, 0.3148], ["As", 0.6151, 0.125, 0.3148], ["As", 0.885, 0.375, 0.3148], ["As", 0.6151, 0.625, 0.3148], ["As", 0.885, 0.875, 0.3148], ["Ga", 0.0, 0.0, 0.2698], ["In", 0.25, 0.25, 0.2698], ["Ga", 0.0, 0.5, 0.2698], ["In", 0.25, 0.75, 0.2698], ["Ga", 0.5, 0.0, 0.2698], ["In", 0.75, 0.25, 0.2698], ["Ga", 0.5, 0.5, 0.2698], ["In", 0.75, 0.75, 0.2698], ["As", 0.1151, 0.375, 0.2248], ["As", 0.385, 0.125, 0.2248], ["As", 0.1151, 0.875, 0.2248], ["As", 0.385, 0.625, 0.2248], ["As", 0.6151, 0.375, 0.2248], ["As", 0.885, 0.125, 0.2248], ["As", 0.6151, 0.875, 0.2248], ["As", 0.885, 0.625, 0.2248], ["Ga", 0.0, 0.25, 0.1799], ["In", 0.25, 0.0, 0.1799], ["Ga", 0.0, 0.75, 0.1799], ["In", 0.25, 0.5, 0.1799], ["Ga", 0.5, 0.25, 0.1799], ["In", 0.75, 0.0, 0.1799], ["Ga", 0.5, 0.75, 0.1799], ["In", 0.75, 0.5, 0.1799], ["As", 0.1151, 0.125, 0.1349], ["As", 0.385, 0.375, 0.1349], ["As", 0.1151, 0.625, 0.1349], ["As", 0.385, 0.875, 0.1349], ["As", 0.6151, 0.125, 0.1349], ["As", 0.885, 0.375, 0.1349], ["As", 0.6151, 0.625, 0.1349], ["As", 0.885, 0.875, 0.1349], ["Ga", 0.9961, 0.0029, 0.088], ["In", 0.2488, 0.252, 0.0903], ["Ga", 0.9884, 0.5116, 0.09], ["In", 0.2501, 0.7529, 0.0895], ["Ga", 0.4993, 0.0021, 0.0907], ["In", 0.7511, 0.2529, 0.0865], ["Ga", 0.5049, 0.4968, 0.0913], ["In", 0.7572, 0.7476, 0.0873], ["As", 0.1042, 0.3814, 0.0507], ["As", 0.3945, 0.137, 0.046], ["As", 0.1174, 0.8776, 0.043], ["As", 0.3879, 0.6195, 0.0459], ["As", 0.6295, 0.4004, 0.0428], ["As", 0.8827, 0.1232, 0.0392], ["As", 0.6186, 0.8852, 0.0446], ["As", 0.8891, 0.6311, 0.0364], ["Ga", 0.0179, 0.2503, 0.0015], ["In", 0.2446, 0.0241, 0.0064], ["Ga", 0.0328, 0.7462, 0.9915], ["In", 0.2265, 0.5109, 0.0072], ["Ga", 0.5174, 0.265, 0.0036], ["In", 0.7297, 0.0157, 0.9908], ["Ga", 0.5412, 0.7188, 0.012], ["In", 0.7494, 0.522, 0.982], ["O", 0.5419, 0.0358, 0.4875], ["O", 0.5359, 0.9485, 0.8436], ["O", 0.069, 0.1626, 0.5579], ["O", 0.8436, 0.5479, 0.8097], ["O", 0.8623, 0.0135, 0.726], ["O", 0.3499, 0.31, 0.6275], ["Sc", 0.9474, 0.6916, 0.9022], ["Sc", 0.7307, 0.4611, 0.6951], ["Sc", 0.3649, 0.9192, 0.6175], ["O", 0.5069, 0.3277, 0.9508], ["O", 0.0019, 0.0808, 0.6709], ["B", 0.7398, 0.5658, 0.7898], ["O", 0.0073, 0.8176, 0.9399], ["O", 0.2963, 0.1671, 0.6759], ["O", 0.4782, 0.1652, 0.6412], ["O", 0.7838, 0.8752, 0.9568], ["O", 0.0903, 0.6101, 0.6942], ["Sc", 0.0329, 0.5326, 0.8224], ["Sc", 0.9974, 0.4583, 0.6734], ["O", 0.8123, 0.5152, 0.5587], ["O", 0.6098, 0.1824, 0.8826], ["Sc", 0.5924, 0.643, 0.5465], ["O", 0.9976, 0.7217, 0.8419], ["O", 0.0436, 0.0479, 0.9083], ["O", 0.1048, 0.3511, 0.6425], ["Sc", 0.3375, 0.7977, 0.7635], ["O", 0.6133, 0.3943, 0.646], ["Sc", 0.8346, 0.3777, 0.7736], ["O", 0.8033, 0.7748, 0.8811], ["O", 0.7756, 0.3716, 0.9441], ["Sc", 0.8954, 0.9602, 0.9171], ["O", 0.3513, 0.5589, 0.8872], ["O", 0.2428, 0.334, 0.5432], ["O", 0.8711, 0.5519, 0.7016], ["Sc", 0.5494, 0.2302, 0.8318], ["O", 0.0597, 0.4962, 0.4923], ["Sc", 0.7923, 0.8659, 0.5663], ["O", 0.5376, 0.7606, 0.8768], ["O", 0.9017, 0.2774, 0.5668], ["Sc", 0.1978, 0.5842, 0.9166], ["B", 0.7448, 0.2011, 0.8017], ["Sc", 0.2156, 0.3902, 0.5994], ["Sc", 0.6613, 0.7926, 0.6445], ["O", 0.2379, 0.9685, 0.5731], ["O", 0.2942, 0.9323, 0.6732], ["O", 0.4474, 0.7235, 0.8008], ["O", 0.3813, 0.1546, 0.8354], ["Sc", 0.0934, 0.7913, 0.796], ["O", 0.4965, 0.014, 0.5701], ["Sc", 0.6799, 0.7782, 0.9235], ["Sc", 0.1077, 0.301, 0.7635], ["Sc", 0.8319, 0.002, 0.7871], ["O", 0.6844, 0.6588, 0.8031], ["O", 0.7197, 0.1847, 0.5057], ["B", 0.967, 0.8755, 0.5044], ["B", 0.3743, 0.2107, 0.6496], ["O", 0.7747, 0.1552, 0.649], ["O", 0.1427, 0.6242, 0.7875], ["O", 0.8403, 0.4211, 0.6416], ["O", 0.3023, 0.6887, 0.7174], ["Sc", 0.3868, 0.4029, 0.9141], ["O", 0.2196, 0.7415, 0.8976], ["O", 0.5548, 0.5125, 0.5926], ["O", 0.0675, 0.9084, 0.5215], ["O", 0.0717, 0.2143, 0.824], ["O", 0.1792, 0.8754, 0.7407], ["O", 0.9448, 0.8932, 0.5984], ["Sc", 0.205, 0.9097, 0.904], ["O", 0.0057, 0.9663, 0.7922], ["Sc", 0.5893, 0.7923, 0.817], ["O", 0.4484, 0.2859, 0.5416], ["O", 0.077, 0.4873, 0.5695], ["O", 0.8078, 0.7867, 0.6749], ["Sc", 0.9376, 0.7084, 0.7059], ["B", 0.5073, 0.8869, 0.8825], ["O", 0.0204, 0.299, 0.9473], ["Sc", 0.2015, 0.5574, 0.7357], ["O", 0.3958, 0.8766, 0.4759], ["O", 0.0297, 0.8493, 0.6816], ["Sc", 0.6052, 0.0527, 0.6195], ["O", 0.5879, 0.9259, 0.9127], ["O", 0.431, 0.3335, 0.8572], ["O", 0.0459, 0.5463, 0.8916], ["O", 0.6974, 0.3049, 0.8098], ["O", 0.9401, 0.7586, 0.7634], ["O", 0.9238, 0.9188, 0.4681], ["O", 0.7169, 0.0158, 0.5439], ["O", 0.995, 0.4229, 0.7744], ["Sc", 0.8182, 0.5826, 0.6122], ["O", 0.1371, 0.6372, 0.9749], ["Sc", 0.8417, 0.7405, 0.8153], ["B", 0.6032, 0.5038, 0.6301], ["B", 0.7774, 0.1008, 0.5264], ["O", 0.1946, 0.0043, 0.8532], ["O", 0.2553, 0.7819, 0.6189], ["B", 0.0573, 0.5942, 0.5868], ["O", 0.5476, 0.5524, 0.5006], ["O", 0.7071, 0.4982, 0.7585], ["O", 0.1084, 0.6873, 0.5704], ["O", 0.8764, 0.384, 0.4755], ["O", 0.627, 0.1606, 0.9869], ["O", 0.1409, 0.3976, 0.8317], ["Sc", 0.6739, 0.2394, 0.9358], ["Sc", 0.8608, 0.1767, 0.702], ["O", 0.8618, 0.0102, 0.857], ["O", 0.7737, 0.0865, 0.9281], ["O", 0.3103, 0.1826, 0.5034], ["O", 0.2112, 0.3912, 0.7326], ["Sc", 0.6853, 0.0325, 0.8722], ["O", 0.9587, 0.352, 0.8607], ["Sc", 0.5045, 0.3273, 0.5991], ["O", 0.2963, 0.5273, 0.578], ["O", 0.3456, 0.3887, 0.4842], ["B", 0.0581, 0.3212, 0.8413], ["O", 0.6255, 0.6625, 0.9699], ["O", 0.2832, 0.2489, 0.8945], ["Sc", 0.1795, 0.0707, 0.5275], ["O", 0.526, 0.903, 0.6423], ["O", 0.8577, 0.5788, 0.9342], ["Sc", 0.9324, 0.4288, 0.5338], ["O", 0.8928, 0.7966, 0.5206], ["O", 0.2584, 0.8165, 0.8174], ["Sc", 0.213, 0.4957, 0.5177], ["Sc", 0.9311, 0.4175, 0.9164], ["B", 0.9578, 0.1805, 0.5526], ["O", 0.6322, 0.2185, 0.5845], ["O", 0.7197, 0.7222, 0.5911], ["Sc", 0.0359, 0.06, 0.8436], ["B", 0.3549, 0.2421, 0.8619], ["Sc", 0.5139, 0.892, 0.5241], ["O", 0.9983, 0.2888, 0.7095], ["O", 0.6566, 0.7923, 0.5156], ["O", 0.7722, 0.3155, 0.7199], ["O", 0.2671, 0.6566, 0.5075], ["O", 0.2625, 0.4467, 0.9506], ["O", 0.9857, 0.599, 0.6202], ["Sc", 0.7745, 0.2843, 0.6126], ["O", 0.4605, 0.7555, 0.5603], ["O", 0.3838, 0.9677, 0.7669], ["Sc", 0.8912, 0.9374, 0.6542], ["O", 0.1486, 0.1202, 0.7347], ["O", 0.1473, 0.1666, 0.9911], ["O", 0.254, 0.0227, 0.9438], ["Sc", 0.1986, 0.7851, 0.6815], ["O", 0.894, 0.1013, 0.531], ["Sc", 0.1165, 0.2061, 0.6765], ["Sc", 0.5542, 0.1461, 0.532], ["Sc", 0.3024, 0.6861, 0.5681], ["Sc", 0.0396, 0.9803, 0.7279], ["Sc", 0.1548, 0.1673, 0.9301], ["Sc", 0.3616, 0.7153, 0.86], ["Sc", 0.1022, 0.8575, 0.5814], ["B", 0.3398, 0.2939, 0.5203], ["O", 0.6559, 0.5895, 0.652], ["O", 0.6813, 0.1055, 0.8101], ["O", 0.7352, 0.9359, 0.6217], ["O", 0.3833, 0.8915, 0.8848], ["O", 0.8489, 0.1912, 0.7839], ["O", 0.125, 0.0921, 0.4677], ["Sc", 0.3506, 0.9816, 0.8288], ["O", 0.7382, 0.8716, 0.8005], ["Sc", 0.2929, 0.0334, 0.7208]]}, "structure_after_r2scan": {"lattice_angstrom": [[11.782, 0.0, 0.0], [0.0, 11.782, 0.0], [0.0, 0.0, 32.751]], "sites_fractional": [["Ga", 0.0194, 0.0127, 0.4381], ["In", 0.244, 0.2351, 0.4516], ["Ga", 0.9853, 0.4711, 0.4438], ["In", 0.2726, 0.753, 0.4551], ["Ga", 0.4727, 0.9793, 0.4436], ["In", 0.7663, 0.2673, 0.4484], ["Ga", 0.4631, 0.4854, 0.4576], ["In", 0.7631, 0.7831, 0.4659], ["As", 0.1152, 0.3604, 0.4021], ["As", 0.3819, 0.126, 0.403], ["As", 0.1258, 0.8604, 0.4047], ["As", 0.3875, 0.6231, 0.4055], ["As", 0.6022, 0.3732, 0.4108], ["As", 0.8834, 0.1302, 0.4015], ["As", 0.6187, 0.8658, 0.4076], ["As", 0.8784, 0.6327, 0.4125], ["Ga", 0.9984, 0.2482, 0.3568], ["In", 0.2483, 0.9963, 0.3595], ["Ga", 0.9975, 0.7452, 0.3616], ["In", 0.2492, 0.4996, 0.3612], ["Ga", 0.5024, 0.2504, 0.3602], ["In", 0.7459, 0.9963, 0.3606], ["Ga", 0.5018, 0.7465, 0.3604], ["In", 0.7451, 0.502, 0.3647], ["As", 0.1151, 0.125, 0.3148], ["As", 0.385, 0.375, 0.3148], ["As", 0.1151, 0.625, 0.3148], ["As", 0.385, 0.875, 0.3148], ["As", 0.6151, 0.125, 0.3148], ["As", 0.885, 0.375, 0.3148], ["As", 0.6151, 0.625, 0.3148], ["As", 0.885, 0.875, 0.3148], ["Ga", 0.0, 0.0, 0.2698], ["In", 0.25, 0.25, 0.2698], ["Ga", 0.0, 0.5, 0.2698], ["In", 0.25, 0.75, 0.2698], ["Ga", 0.5, 0.0, 0.2698], ["In", 0.75, 0.25, 0.2698], ["Ga", 0.5, 0.5, 0.2698], ["In", 0.75, 0.75, 0.2698], ["As", 0.1151, 0.375, 0.2248], ["As", 0.385, 0.125, 0.2248], ["As", 0.1151, 0.875, 0.2248], ["As", 0.385, 0.625, 0.2248], ["As", 0.6151, 0.375, 0.2248], ["As", 0.885, 0.125, 0.2248], ["As", 0.6151, 0.875, 0.2248], ["As", 0.885, 0.625, 0.2248], ["Ga", 0.0, 0.25, 0.1799], ["In", 0.25, 0.0, 0.1799], ["Ga", 0.0, 0.75, 0.1799], ["In", 0.25, 0.5, 0.1799], ["Ga", 0.5, 0.25, 0.1799], ["In", 0.75, 0.0, 0.1799], ["Ga", 0.5, 0.75, 0.1799], ["In", 0.75, 0.5, 0.1799], ["As", 0.1151, 0.125, 0.1349], ["As", 0.385, 0.375, 0.1349], ["As", 0.1151, 0.625, 0.1349], ["As", 0.385, 0.875, 0.1349], ["As", 0.6151, 0.125, 0.1349], ["As", 0.885, 0.375, 0.1349], ["As", 0.6151, 0.625, 0.1349], ["As", 0.885, 0.875, 0.1349], ["Ga", 0.9946, 0.003, 0.0878], ["In", 0.2484, 0.2514, 0.0903], ["Ga", 0.9874, 0.5117, 0.0898], ["In", 0.2489, 0.753, 0.0898], ["Ga", 0.498, 0.0021, 0.0909], ["In", 0.7504, 0.252, 0.0865], ["Ga", 0.5037, 0.4979, 0.0912], ["In", 0.7559, 0.7478, 0.0871], ["As", 0.0997, 0.3769, 0.051], ["As", 0.3916, 0.1339, 0.0455], ["As", 0.1125, 0.8736, 0.0431], ["As", 0.3834, 0.618, 0.0459], ["As", 0.6257, 0.3975, 0.0429], ["As", 0.8784, 0.1196, 0.0389], ["As", 0.6144, 0.8832, 0.0448], ["As", 0.8845, 0.6268, 0.0361], ["Ga", 0.0141, 0.2461, 0.0014], ["In", 0.2409, 0.0197, 0.0067], ["Ga", 0.0286, 0.7408, 0.9919], ["In", 0.2228, 0.5066, 0.0082], ["Ga", 0.514, 0.2608, 0.0037], ["In", 0.7244, 0.0108, 0.9906], ["Ga", 0.5362, 0.7175, 0.0123], ["In", 0.7424, 0.5149, 0.982], ["O", 0.5393, 0.0282, 0.4909], ["O", 0.5231, 0.9386, 0.8445], ["O", 0.075, 0.1407, 0.5573], ["O", 0.8293, 0.5375, 0.8122], ["O", 0.8524, 0.0042, 0.7265], ["O", 0.3378, 0.2996, 0.6281], ["Sc", 0.9443, 0.6817, 0.9029], ["Sc", 0.7062, 0.4548, 0.6945], ["Sc", 0.3509, 0.8988, 0.6206], ["O", 0.5008, 0.3198, 0.9505], ["O", 0.9966, 0.075, 0.6729], ["B", 0.7278, 0.5589, 0.7915], ["O", 0.0062, 0.811, 0.9394], ["O", 0.2878, 0.1599, 0.6784], ["O", 0.4718, 0.1641, 0.6452], ["O", 0.7759, 0.8652, 0.9583], ["O", 0.0714, 0.5972, 0.6954], ["Sc", 0.0173, 0.5217, 0.8219], ["Sc", 0.9842, 0.4537, 0.6738], ["O", 0.8172, 0.5071, 0.5538], ["O", 0.5993, 0.1762, 0.8816], ["Sc", 0.5785, 0.6397, 0.5474], ["O", 0.9863, 0.7088, 0.842], ["O", 0.0277, 0.0336, 0.9085], ["O", 0.0954, 0.3478, 0.6433], ["Sc", 0.3242, 0.7882, 0.7638], ["O", 0.5582, 0.4117, 0.657], ["Sc", 0.8166, 0.3712, 0.7732], ["O", 0.8035, 0.7779, 0.8836], ["O", 0.7668, 0.3643, 0.9437], ["Sc", 0.8796, 0.9437, 0.9156], ["O", 0.3418, 0.5478, 0.888], ["O", 0.2466, 0.3222, 0.5445], ["O", 0.8488, 0.5465, 0.6935], ["Sc", 0.532, 0.219, 0.8312], ["O", 0.0665, 0.4834, 0.4915], ["Sc", 0.78, 0.8592, 0.5666], ["O", 0.5316, 0.7499, 0.8767], ["O", 0.9125, 0.2624, 0.5648], ["Sc", 0.1889, 0.5712, 0.9173], ["B", 0.7246, 0.1913, 0.7985], ["Sc", 0.2075, 0.3877, 0.5999], ["Sc", 0.6491, 0.7798, 0.645], ["O", 0.2348, 0.9418, 0.5725], ["O", 0.277, 0.9236, 0.6748], ["O", 0.4342, 0.7157, 0.8012], ["O", 0.3658, 0.1407, 0.8373], ["Sc", 0.0805, 0.7793, 0.7957], ["O", 0.5058, 0.0054, 0.5724], ["Sc", 0.6725, 0.7693, 0.9243], ["Sc", 0.0934, 0.2926, 0.7647], ["Sc", 0.818, 0.9928, 0.7877], ["O", 0.6716, 0.6498, 0.8059], ["O", 0.7224, 0.1861, 0.5035], ["B", 0.9583, 0.8698, 0.5033], ["B", 0.3643, 0.2051, 0.6521], ["O", 0.7772, 0.1279, 0.6515], ["O", 0.1291, 0.6121, 0.7875], ["O", 0.7982, 0.4006, 0.6374], ["O", 0.2857, 0.6785, 0.7181], ["Sc", 0.3773, 0.3921, 0.9148], ["O", 0.2043, 0.7277, 0.8967], ["O", 0.5612, 0.5027, 0.5929], ["O", 0.0594, 0.8968, 0.5218], ["O", 0.0496, 0.2003, 0.8241], ["O", 0.1649, 0.866, 0.7416], ["O", 0.9305, 0.8909, 0.5991], ["Sc", 0.1781, 0.8938, 0.9068], ["O", 0.9906, 0.9518, 0.7924], ["Sc", 0.5758, 0.7851, 0.8169], ["O", 0.443, 0.2589, 0.5488], ["O", 0.0717, 0.4764, 0.5699], ["O", 0.7887, 0.792, 0.6778], ["Sc", 0.9162, 0.702, 0.7051], ["B", 0.4974, 0.8736, 0.8832], ["O", 0.0114, 0.2894, 0.9466], ["Sc", 0.1875, 0.5461, 0.7361], ["O", 0.382, 0.88, 0.4767], ["O", 0.0131, 0.8408, 0.6821], ["Sc", 0.5914, 0.0398, 0.6253], ["O", 0.5777, 0.9152, 0.9133], ["O", 0.4154, 0.3209, 0.8577], ["O", 0.037, 0.533, 0.8915], ["O", 0.6758, 0.2945, 0.8064], ["O", 0.9247, 0.7418, 0.7639], ["O", 0.9211, 0.9143, 0.4667], ["O", 0.7344, 0.0224, 0.543], ["O", 0.9768, 0.4168, 0.7726], ["Sc", 0.7981, 0.5601, 0.6084], ["O", 0.1299, 0.6296, 0.9751], ["Sc", 0.8298, 0.7318, 0.8167], ["B", 0.578, 0.5085, 0.6342], ["B", 0.789, 0.103, 0.5212], ["O", 0.1779, 0.986, 0.855], ["O", 0.2406, 0.7661, 0.6226], ["B", 0.0426, 0.5801, 0.5875], ["O", 0.532, 0.5554, 0.5001], ["O", 0.6987, 0.4974, 0.7581], ["O", 0.0912, 0.678, 0.5736], ["O", 0.8789, 0.3824, 0.4726], ["O", 0.6234, 0.157, 0.9875], ["O", 0.1229, 0.3815, 0.8285], ["Sc", 0.6644, 0.232, 0.935], ["Sc", 0.8519, 0.1703, 0.7054], ["O", 0.8472, 0.0038, 0.8554], ["O", 0.7596, 0.0741, 0.9271], ["O", 0.3061, 0.1602, 0.5091], ["O", 0.1986, 0.3795, 0.7337], ["Sc", 0.671, 0.0245, 0.8722], ["O", 0.9418, 0.3437, 0.8596], ["Sc", 0.5034, 0.317, 0.6062], ["O", 0.2922, 0.5214, 0.5768], ["O", 0.3296, 0.4076, 0.4721], ["B", 0.0391, 0.3082, 0.8404], ["O", 0.6186, 0.6568, 0.9708], ["O", 0.2681, 0.2376, 0.8957], ["Sc", 0.1754, 0.0423, 0.5248], ["O", 0.5123, 0.8937, 0.6463], ["O", 0.8483, 0.5722, 0.9337], ["Sc", 0.9365, 0.4183, 0.5311], ["O", 0.8803, 0.795, 0.5195], ["O", 0.2448, 0.8034, 0.8176], ["Sc", 0.2242, 0.486, 0.514], ["Sc", 0.9208, 0.4081, 0.9161], ["B", 0.9683, 0.1687, 0.5478], ["O", 0.6346, 0.2136, 0.5899], ["O", 0.711, 0.7103, 0.5906], ["Sc", 0.0212, 0.0453, 0.8439], ["B", 0.3401, 0.2294, 0.8632], ["Sc", 0.4963, 0.8855, 0.5261], ["O", 0.9857, 0.2843, 0.7094], ["O", 0.6422, 0.7921, 0.5173], ["O", 0.759, 0.3121, 0.7186], ["O", 0.2568, 0.6552, 0.5076], ["O", 0.2557, 0.4372, 0.9521], ["O", 0.9666, 0.578, 0.6197], ["Sc", 0.7894, 0.252, 0.6106], ["O", 0.4461, 0.7508, 0.564], ["O", 0.3687, 0.958, 0.7684], ["Sc", 0.8708, 0.9404, 0.6552], ["O", 0.1357, 0.1149, 0.7368], ["O", 0.1408, 0.1595, 0.9911], ["O", 0.2381, 0.0089, 0.944], ["Sc", 0.1804, 0.7756, 0.6831], ["O", 0.9065, 0.106, 0.5196], ["Sc", 0.1082, 0.2028, 0.6783], ["Sc", 0.5706, 0.1335, 0.5355], ["Sc", 0.2855, 0.6809, 0.5685], ["Sc", 0.027, 0.972, 0.7279], ["Sc", 0.141, 0.1535, 0.9301], ["Sc", 0.349, 0.7048, 0.8605], ["Sc", 0.0859, 0.8473, 0.5832], ["B", 0.3334, 0.2494, 0.5345], ["O", 0.6351, 0.595, 0.6539], ["O", 0.665, 0.0948, 0.8086], ["O", 0.7182, 0.9251, 0.6201], ["O", 0.3731, 0.8744, 0.8858], ["O", 0.8286, 0.1827, 0.7801], ["O", 0.1273, 0.0906, 0.467], ["Sc", 0.3357, 0.9669, 0.8314], ["O", 0.7262, 0.8617, 0.8012], ["Sc", 0.2785, 0.025, 0.7227]]}, "definitions": "The barrier for holes is the channel's valence edge less the insulator's, and that for electrons is the insulator's conduction edge less the channel's. By our own rule, the glass's valence edge passes over one filled level for every 20 anions, which in oxides usually puts it 0.2 to 0.7 eV under the highest, and with nitrogen can put it further. Its conduction edge passes over up to as many empty levels that are spread over fewer than ten atoms.", "run_times": ["r²SCAN and HSE06 on the channel's crystal in our DFT code (8 atoms): 279 s on 16 vCPUs (AMD EPYC).", "melt, quench and vibrations of the glass with PET-MAD, 6 runs (110 atoms): 2,205 to 3,128 s each on 4 vCPUs (AMD EPYC).", "r²SCAN relaxation of the glass in our DFT code, 6 runs (110 atoms): 104 to 653 s each on 16 vCPUs (AMD EPYC, Intel Xeon).", "levels of the glass in our DFT code, once with HSE06 and twice with dielectric-dependent PBE0, 6 runs (110 atoms): 317 to 787 s each on 16 vCPUs (AMD EPYC, Intel Xeon).", "melt and quench of the insulator on the channel with PET-MAD, 10 runs (250 atoms): 962 to 1,588 s each on 16 vCPUs (AMD EPYC).", "r²SCAN relaxation of the stack in our DFT code, 10 runs (250 atoms): 298 to 960 s each on 16 vCPUs (AMD EPYC, Intel Xeon)."]}